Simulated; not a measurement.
{"formula": "ZnSnSb2", "space_group": "I-42d", "property": "self-trapping of a carrier as a small polaron", "of": {"carrier": "hole"}, "method": {"name": "r²SCAN+rVV10 supercell at one k-point, searched from several distortions in PBEsol, with the carrier's self-interaction avoided by taking its energy from an orbital of the distorted, neutral cell and its forces from a run with a twentieth of it", "program": "VASP 6.6.1, with our DFT code for the permittivities", "known_error": "In 34 cases in oxides and halides, of which only three were free holes, it agreed with measurement on whether a carrier traps itself."}, "notes": ["The values leave out spin–orbit coupling.", "The remaining notes are on the crystal's structure and ground state.", "With spin–orbit coupling a gap in r²SCAN+rVV10 is usually too narrow, so it needn't be nearer the real one than the gap without."], "caution": "Some of these results are doubtful; see the notes after them.", "values": {"trapping_energy_eV": 0.0}, "structure": {"cell": {"a": 6.277, "c": 12.607}, "sites": [["Zn", "4a", 0, 0, 0], ["Sn", "4b", 0, 0, 0.5], ["Sb", "8d", 0.2234, 0.25, 0.125]], "relaxed_in": "r²SCAN+rVV10", "starting_structure": "a calculated one from the Materials Project"}, "ground_state": {"method": "r²SCAN+rVV10", "program": "our DFT code", "energy_above_hull_meV_per_atom": 0, "magnetic_order": "none"}, "notes_on_the_results": {"notes": ["The supercell has 48 atoms, and its images lie 11.8 Å apart. In that cell, at one mean-value k-point, away from Γ, VASP relaxed two starting distortions with PBEsol, in which none bound the hole, and then the likeliest of them with r²SCAN+rVV10. In r²SCAN+rVV10, at that k-point, the undistorted cell's highest filled orbital is 65% on Sb, 19% on Zn and 16% on Sn, counting only what lies within spheres about the atoms.", "No self-trapped hole was found. From the likeliest starting structure it spread too far to count as localised in both functionals, even when the forces that it exerts on the atoms were artificially increased. So the trapping energy is given as 0. A large polaron, wider than the cell, isn't ruled out.", "A starting distortion around a single atom was calculated for Sb and Sn, and for no other element. The valence-band top is mixed with Zn's 3d levels, which r²SCAN+rVV10 puts too high. That favours a free hole, so a hole that would trap itself may have been missed.", "The remaining notes are on the crystal's structure and ground state.", "In r²SCAN+rVV10, a gap as narrow as this crystal's is often half the real one, or less."]}, "run_times": {"this_property": ["Our DFT code, r²SCAN single point, 2 runs (8 atoms): 7 s (36 k-points) and 10 s (147 k-points) on 4 vCPUs (AMD EPYC).", "Our DFT code, r²SCAN single point with band energies, 4 runs (8 atoms, 5×5×5 k-mesh): from 11 s (bands at 10 k-points) to 23 s (bands at 61 k-points) on 4 vCPUs (AMD EPYC), summing to 58 s.", "Our DFT code, r²SCAN DFPT permittivity and Born charges with their ground state (8 atoms, 32 k-points): 4.1 min on 4 vCPUs (AMD EPYC).", "Our DFT code, r²SCAN DFPT Γ-point phonons with their ground state (8 atoms, 32 k-points): 21 min on 4 vCPUs (AMD EPYC)."]}}